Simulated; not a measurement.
{"formula": "Cu(IO3)2", "space_group": "P2_1", "property": "surface energy and band edges", "of": {"face": "(1 0 0)", "termination": "O, with O at 0.38 Å and O at 0.66 Å beneath it as cut"}, "method": {"name": "r²SCAN on a slab, with HSE06 for the band edges that are marked so", "program": "dft", "known_error": "Magnets with a gap are untested, and on ten faces of other crystals ionisation energies were on average 0.8 eV too low in r²SCAN and 0.4 eV off in HSE06, and up to 1.7 and 1.1 too low."}, "notes": ["The slab was started in the crystal's magnetic order, and no other was tried at the face.", "The band edges are the crystal's own, and leave out the face's states in the gap.", "The moments are sizes, for each element's outermost atoms, however deep those lie. Each is within a sphere whose radius is about 0.4 of its atom's shortest bond, so a change in that bond at the face changes the value by that alone.", "The cut breaks 8.4 Cu–O (1.95 to 2.44 Å) bonds per nm², for the two new faces together.", "The slab's atoms weren't shaken in DFT, so any distortion that orders the orbitals at the face may have been missed. In our tests with a U on six faces whose ions have a choice of orbitals, shaking lowered two surface energies, by 12 and 23%.", "The slab is bare and stoichiometric. A learned potential (PET-OMat) chose its cut and starting positions, from which r²SCAN relaxed it, with its middle held. A reconstruction may have been missed.", "The values leave out spin–orbit coupling.", "The remaining notes are on the crystal's structure and ground state.", "r²SCAN can choose the wrong magnetic order, or give one to a crystal that really has none."], "caution": "The crystal's structure or ground state is in some doubt; see the notes after the results.", "structure": {"cell": {"a": 5.598, "b": 5.124, "c": 9.278, "beta": 96.77}, "sites": [["Cu", "2a", 0.2193, 0, 0.2457], ["I", "2a", 0.2573, 0.0842, 0.9018], ["I", "2a", 0.2663, 0.5948, 0.5676], ["O", "2a", 0.0212, 0.7888, 0.6203], ["O", "2a", 0.0893, 0.3176, 0.7761], ["O", "2a", 0.1407, 0.1984, 0.067], ["O", "2a", 0.3477, 0.8019, 0.4189], ["O", "2a", 0.4574, 0.7519, 0.0869], ["O", "2a", 0.4991, 0.725, 0.7052]], "relaxed_in": "r²SCAN", "starting_structure": "a calculated one from the Materials Project", "slab": {"atoms": 108, "thickness_A": 16.7, "surface_cell": {"a": 5.12, "b": 18.56, "gamma": 90.0}}}, "values": {"surface_energy_J_per_m2": 0.45, "ionisation_energy_eV": 7.05, "electron_affinity_eV": 5.59, "ionisation_energy_hse06_eV": 8.22, "electron_affinity_hse06_eV": 4.49, "gap_at_face_eV": 1.03, "filled_surface_states_above_valence_top_eV": 0.13, "empty_surface_states_below_conduction_bottom_eV": 0.29, "tensile_surface_stress_averaged_over_directions_N_per_m": 0.2, "outer_atoms_move_out_from_slab_middle_A": {"O": -0.15}, "moment_within_spheres_of_topmost_atoms_μB": {"Cu": 0.65}, "their_moment_within_spheres_in_the_crystal_μB": {"Cu": 0.69}}, "ground_state": {"method": "r²SCAN", "program": "dft", "energy_above_hull_meV_per_atom": 0, "magnetic_order": "antiferromagnetic"}, "notes_on_the_results": {"notes": ["The remaining notes are on the crystal's structure and ground state.", "Without a U, the gap in r²SCAN of a compound with moments on an open d shell can be several times too narrow."]}, "run_times": {"this_property": ["The learned potential PET-OMat, first guess at the structure, which DFT may not use (36 atoms): 17 s on 4 vCPUs (AMD EPYC).", "The learned potential PET-OMat, screening and relaxations of candidate slabs, 4 runs: from 2.8 min (at most 96 atoms, 1 face) to 15 min (at most 200 atoms, 9 faces) on 16 vCPUs, summing to 27 min.", "r²SCAN relaxation in a fixed cell, 6 runs (spin-polarised, cell with vacuum): from 69 s (36 atoms, 12 k-points, 7 steps) to 7.7 min (108 atoms, 4 k-points, 8 steps) on 16 vCPUs, summing to 20 min.", "r²SCAN single point, 12 runs (spin-polarised): from 15 s (36 atoms, 20 k-points) to 3.0 min (72 atoms, 16 k-points, cell with vacuum) on 16 vCPUs, summing to 16 min.", "r²SCAN single point with band energies, 4 runs (spin-polarised): from 15 s (36 atoms, 18 k-points, bands at 1 k-point) to 8.2 min (144 atoms, 4 k-points, bands at 13 k-points, cell with vacuum) on 16 vCPUs (AMD EPYC), summing to 18 min.", "HSE06 single point, 4 runs (spin-polarised): from 78 s (36 atoms, 18 k-points) to 9.3 min (108 atoms, 3 k-points, cell with vacuum) on 16 vCPUs (AMD EPYC), summing to 17 min.", "Together these used 26 vCPU-hours.", "These runs were for 3 cuts of its faces together."]}}